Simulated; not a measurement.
{"formula": "Ag2NiGeS4", "space_group": "P1", "property": "lattice thermal conductivity", "of": {"temperature_K": 300}, "method": {"name": "the phonons' Boltzmann equation with three-phonon, four-phonon and isotope scattering but none by spins, and wave-like tunnelling between branches, on forces from r²SCAN", "program": "The DFT code, phono3py 4.13 and FourPhonon 1.3, with our own scripts for the force constants", "known_error": "In our test of r²SCAN near 300 K on 7 crystals with such strongly damped phonons, it was typically a factor of 1.4 from the measured value, and mostly too low. None of those was a metal or a magnet, or held hydrogen."}, "notes": ["The crystal is taken as perfectly ordered, and any mixing of its elements on one kind of site, as in a solid solution, would usually lower the conductivity, and greatly if their masses differ widely.", "The conductivity is a mean over directions, for the perfect lattice as it is at 0 K, whether or not that survives to this temperature.", "The force constants were fitted to the forces in 142 randomly displaced supercells, with Born charges found by perturbation theory with PBEsol+U, on the crystal as relaxed in that, with a U of 6.2 eV on Ni.", "The forces are those of the antiferromagnetic state that was calculated, at 0 K. Heat that the spins carry is left out, and so is their scattering of phonons. That scattering would lower the lattice's part, above all where the spins are disordered. In our test at 300 K, MnF₂, MnO and MnTe, and NiO and Fe₂O₃ with a U, came out at 0.7 to 1.4 times their measured conductivities, but Cr₂O₃ at 3.4 times.", "The strongest bonds set the cubic forces' share, which says little of a loosely held atom.", "The carriers' medians are weighted by the heat that each mode carries, and that of the free path needn't be the product of the other two. These medians follow whichever modes still carry the heat, so more scattering can raise them.", "Branches are counted from the lowest at each wavevector.", "The phonons' mesh has 1,331 wavevectors, and a listed mode's share of the heat is that of all its equivalent wavevectors together. The modes nearest Γ also stand for the longer waves that the mesh misses, so their shares, and those of the lowest frequencies, depend on the mesh. The four-phonon rates are sampled at random, so the lifetime and share of a mode that is scattered mostly that way can be far off.", "Tunnelling between branches is in the conductivity, and is left out of the shares of the heat and of the medians.", "An element's sites are numbered in the order in which the structure lists them.", "The heat capacity and the diffusivity too are the vibrations' alone.", "Wavevectors q are in the reciprocal axes of the conventional cell.", "The remaining notes are on the crystal's structure and ground state.", "r²SCAN can choose the wrong magnetic order, or give one to a crystal that really has none."], "caution": "Some of these results are doubtful; see the notes after them.", "structure": {"cell": {"a": 5.57, "b": 5.733, "c": 6.434, "alpha": 65.39, "beta": 65.17, "gamma": 89}, "sites": [["Ag", "1a", 0, 0, 0], ["Ag", "1a", 0.2434, 0.7307, 0.5095], ["Ni", "1a", 0.4709, 0.5103, 0.0043], ["Ge", "1a", 0.7534, 0.2592, 0.4972], ["S", "1a", 0.129, 0.1624, 0.2597], ["S", "1a", 0.4332, 0.8983, 0.7351], ["S", "1a", 0.6402, 0.5928, 0.2361], ["S", "1a", 0.8236, 0.3782, 0.7605]], "relaxed_in": "r²SCAN", "starting_structure": "a calculated one from the Alexandria database"}, "values": {"conductivity_W_per_m_K": 0.67, "conductivity_by_axis_W_per_m_K": {"a": 0.63, "b": 0.7, "c": 0.68}, "principal_conductivities_W_per_m_K": [0.61, 0.67, 0.74], "isotopically_pure_conductivity_W_per_m_K": 0.67, "conductivity_in_100_nm_grains_W_per_m_K": 0.58, "conductivity_by_axis_within_one_100_nm_grain_W_per_m_K": {"a": 0.55, "b": 0.61, "c": 0.57}, "frequency_below_which_heat_is_carried_in_100_nm_grains_cm-1": {"50%": 33, "90%": 120}, "percent_of_heat_by_the_lowest_three_branches_in_100_nm_grains": 63, "lattice_thermal_diffusivity_mm2_per_s": 0.37, "isochoric_heat_capacity_MJ_per_m3_K": 1.82, "heat_carriers": {"median_free_path_nm": 8.8, "median_speed_km_per_s": 1.7, "median_lifetime_ps": 5.0, "percent_of_heat_capacity_that_carries_half_the_heat": 0.73}, "frequency_below_which_heat_is_carried_cm-1": {"50%": 29, "90%": 114}, "percent_of_heat_by_frequency_cm-1": {"0 to 20": 26, "20 to 40": 39, "40 to 60": 16, "60 to 80": 5, "80 to 100": 2, "100 to 120": 5, "120 to 140": 2, "140 to 160": 2, "160 to 180": 1, "over 180": 4}, "percent_of_heat_by_branch": {"1": 25, "2": 28, "3": 16, "4": 4, "5": 7, "6": 4, "7 to 24": 16}, "modes_that_carry_the_most_heat": [{"branch": 3, "at": "q = (0, 0, 1/11)", "equivalent_wavevectors": 2, "frequency_cm-1": 23, "speed_km_per_s": 3.7, "lifetime_ps": 21, "percent_of_heat": 3.4}, {"branch": 3, "at": "q = (0, 1/11, 1/11)", "equivalent_wavevectors": 2, "frequency_cm-1": 27, "speed_km_per_s": 4.0, "lifetime_ps": 15, "percent_of_heat": 3.1}, {"branch": 2, "at": "q = (0, 1/11, 1/11)", "equivalent_wavevectors": 2, "frequency_cm-1": 15, "speed_km_per_s": 2.5, "lifetime_ps": 32, "percent_of_heat": 2.7}, {"branch": 3, "at": "q = (1/11, 0, 0)", "equivalent_wavevectors": 2, "frequency_cm-1": 25, "speed_km_per_s": 3.7, "lifetime_ps": 10, "percent_of_heat": 1.9}, {"branch": 2, "at": "q = (1/11, 0, 1/11)", "equivalent_wavevectors": 2, "frequency_cm-1": 15, "speed_km_per_s": 2.3, "lifetime_ps": 25, "percent_of_heat": 1.8}, {"branch": 1, "at": "q = (0, 1/11, 0)", "equivalent_wavevectors": 2, "frequency_cm-1": 9, "speed_km_per_s": 2.0, "lifetime_ps": 32, "percent_of_heat": 1.7}, {"branch": 2, "at": "q = (1/11, 0, 0)", "equivalent_wavevectors": 2, "frequency_cm-1": 15, "speed_km_per_s": 2.2, "lifetime_ps": 26, "percent_of_heat": 1.6}, {"branch": 1, "at": "q = (0, 1/11, 1/11)", "equivalent_wavevectors": 2, "frequency_cm-1": 10, "speed_km_per_s": 1.9, "lifetime_ps": 31, "percent_of_heat": 1.4}], "heat_capacity_weighted_anharmonic_linewidth_percent_of_frequency": 5.4, "cubic_forces_at_classical_thermal_displacements_percent_of_harmonic": 23, "four_phonon_percent_of_heat_carrying_phonons_scattering": 24, "tunnelling_percent_of_conductivity": 22}, "ground_state": {"method": "r²SCAN", "program": "dft", "energy_above_hull_meV_per_atom": 16, "magnetic_order": "antiferromagnetic"}, "notes_on_the_results": {"notes": ["The direction of the lowest principal value lies 32° from a.", "The conductivity would be 30% higher without four-phonon scattering, and unchanged in the relaxation-time approximation.", "Our own correction for the longest sound waves, which phono3py's mesh samples poorly, gives 11% of the conductivity.", "The grains' walls are taken to scatter every phonon. The conductivity in grains includes 0.15 W/(m K) of tunnelling, which was calculated again with the walls' scattering added to the modes' widths. The values by axis within one grain include tunnelling.", "Tunnelling isn't calculated again for the mean values without four-phonon scattering and with one isotope of each element, but is held at 0.15 W/(m K).", "By the fitted force constants, the lowest optical mode at Γ is 35 cm⁻¹, with 81% of its kinetic energy on Ag (45% on Ag2 and 36% on Ag1) and 14% on S; and the lowest mode of the waves that double the cell, at q = (1/2, 0, 1/2), is 27 cm⁻¹, with 73% of its kinetic energy on Ag (42% on Ag1 and 31% on Ag2) and 18% on S. Under 40 cm⁻¹ the fit can be off by tens of cm⁻¹, and can hide a weak instability. A mode can be low because its atoms are heavy, so these shares needn't show which atom is held most loosely.", "At 300 K its phonons are strongly damped. Heat then also shifts their frequencies, which is left out, and can change the value by a third or more.", "A separate calculation of its harmonic spectrum, by frozen waves, found no imaginary mode at its own wavevectors.", "The remaining notes are on the crystal's structure and ground state.", "The crystal's relaxation began in space group I-4 with 8 atoms in the primitive cell, and didn't keep that symmetry.", "Without a U, the gap in r²SCAN of a compound with moments on an open d shell can be several times too narrow."]}, "run_times": {"this_property": ["Drawing of randomly displaced supercells: 3 s on 4 vCPUs (Intel Xeon).", "r²SCAN single point, 146 runs (spin-polarised): from 32 s (48 atoms, 16 k-points) to 6.5 min (80 atoms, 48 k-points) on 16 vCPUs, summing to 5.6 h.", "PBEsol+U single point, 4 runs (16 atoms, spin-polarised): from 14 s (18 k-points, light settings) to 31 s (32 k-points) on 4 vCPUs (AMD EPYC), summing to 84 s.", "PBEsol+U single point, 2 runs (16 atoms, spin-polarised): 20 s (144 k-points) and 28 s (140 k-points) on 16 vCPUs.", "PBEsol+U search for the lowest filling of the orbitals, 2 runs (16 atoms, 12 k-points, spin-polarised, light settings): 31 to 33 s each on 4 vCPUs (AMD EPYC).", "PBEsol+U relaxation (16 atoms, 72 k-points, spin-polarised, 7 steps): 59 s on 16 vCPUs (AMD EPYC).", "PBEsol+U single point with band energies, 5 runs (16 atoms, 140 k-points, spin-polarised): from 26 s (bands at 15 k-points) to 90 s (bands at 235 k-points) on 16 vCPUs (AMD EPYC), summing to 4.0 min.", "PBEsol+U DFPT permittivity and Born charges with their ground state (16 atoms, 140 k-points, further k-points of its own for the field's response, spin-polarised): 28 min on 16 vCPUs (AMD EPYC).", "phono3py and FourPhonon, phonon Boltzmann transport with three-phonon scattering and randomly sampled four-phonon processes, after a fit of force constants to given forces (8 atoms, 1,331 three-phonon q-points): 12 min on 16 vCPUs (AMD EPYC).", "Together these used 102 vCPU-hours."]}}